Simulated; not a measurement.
{"formula": "RbPb2Br5", "space_group": "I4/mcm", "property": "orbital make-up of the electronic states", "method": {"name": "r²SCAN+rVV10, with Löwdin's projections of the states", "program": "our DFT code", "known_error": "In our tests on 61 crystals, our DFT code and VASP agreed within 0.05 eV on a centre and 1 point on a share nine times in ten, but another choice of orbitals often changes a share by 10 to 60% of itself, and typically moves a centre by 0.1 eV, or by 0.3 for an early metal's d and 0.7 for a metal's p."}, "notes": ["Our DFT code projects the states on free atoms' orbitals, made orthogonal by Löwdin's method, and our own script averages over energy, so counts and shares are approximate.", "A shell's centre is the mean energy of the middle 80% of its filled states, over all its element's atoms, and its marks are the means around their 10% and 90% points. Its count includes its share of the bonds, so a formally empty shell has one too.", "Energies are from the valence-band top, and states are counted down to −17 eV. A shell may have gaps between its marks, so its centre is a mean and needn't be a level. Weight in a distant band can pull a mark far out, and the centre too.", "The shares of the highest filled and the lowest empty state are means over any states that are degenerate with them. Those within 0.3 eV can differ, since a flatter band nearby can outweigh that state.", "The rest of the states lies in shells that aren't named, such as most elements' outer s, or in no orbital, as between the atoms. Most metals' empty p shells aren't projected on, so their neighbours' counts and shares take in part of that weight.", "These states are calculated without spin–orbit coupling, which would split Br 4p, Pb 6p and Rb 4p.", "The remaining notes are on the crystal's structure and ground state.", "Without spin–orbit coupling, the gap in r²SCAN+rVV10 of a halide of Tl or Pb is typically about 10% too narrow.", "With spin–orbit coupling a gap in r²SCAN+rVV10 is usually too narrow, so it needn't be nearer the real one than the gap without."], "structure": {"cell": {"a": 8.394, "c": 14.41}, "sites": [["Rb", "4a", 0, 0, 0.25], ["Pb", "8h", 0.1633, 0.6633, 0], ["Br", "4c", 0, 0, 0], ["Br", "16l", 0.1549, 0.6549, 0.3629]], "relaxed_in": "r²SCAN+rVV10", "starting_structure": "a measured one from the Crystallography Open Database"}, "values": {"filled_shells": {"Rb 4p": {"electrons_per_atom": 6.0, "centre_eV": -9.19, "lower_mark_eV": -9.2, "upper_mark_eV": -9.2}, "Pb 6s": {"electrons_per_atom": 2.0, "centre_eV": -6.36, "lower_mark_eV": -7.4, "upper_mark_eV": -0.8}, "Pb 6p": {"electrons_per_atom": 1.4, "centre_eV": null, "lower_mark_eV": null, "upper_mark_eV": -1.2}, "Br 4p": {"electrons_per_atom": 5.5, "centre_eV": -1.36, "lower_mark_eV": -3.0, "upper_mark_eV": -0.5}}, "shares_within_0.3_eV_of_the_valence_band_top_percent": {"Br 4p": 85, "Pb 6s": 12, "Pb 6p": 2, "the rest": 1}, "shares_within_0.3_eV_of_the_conduction_band_bottom_percent": {"Pb 6p": 88, "Br 4p": 7, "the rest": 5}, "shares_of_the_highest_filled_state_percent": {"Br 4p": 85, "Pb 6s": 12, "Pb 6p": 2}, "shares_of_the_lowest_empty_state_percent": {"Pb 6p": 94, "Br 4p": 3, "the rest": 4}}, "ground_state": {"method": "r²SCAN+rVV10", "program": "our DFT code", "energy_above_hull_meV_per_atom": 0, "magnetic_order": "none"}, "notes_on_the_results": {"notes": ["Part of Pb 6p lies far down, among the s bands, which pull its lower mark down to −13.7 eV, and can pull its centre too, which comes out at −3.61 eV, so neither is given as a value.", "The highest energy at which Rb 4p holds most of the states is −9.15 eV, and the next band begins 1.85 eV above that."]}, "run_times": {"this_property": ["Our DFT code, r²SCAN+rVV10 single point with density of states (16 atoms, 4×4×4 k-mesh, 8×8×8 k-mesh for the density of states): 28 s on 16 vCPUs (AMD EPYC)."]}}